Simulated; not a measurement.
{"formula": "Y2CrRuO7", "space_group": "Imma", "property": "magnetic moments under pressure", "method": {"name": "r²SCAN+U (U = 1 eV on Cr), from cells of slightly less and more volume with the shape and atoms relaxed, at 0 K", "program": "dft", "known_error": "In our tests of r²SCAN on three strongly magnetic metals, the net moment's fall with pressure was within 12% of the measured one in two of them, but three times too small in YFe₂, and in 29 crystals whose d ln m/d ln V was 1 or more, another meta-GGA found no magnetic order in half, and typically differed by a factor of two in the rest."}, "notes": ["The remaining notes are on the crystal's structure and ground state.", "r²SCAN+U can choose the wrong magnetic order, or give one to a crystal that really has none."], "caution": "The crystal's structure or ground state is in some doubt; see the notes after the results.", "values": {"log_moment_slope_with_log_volume": 0.68, "hydrostatic_bulk_modulus_GPa": 194}, "structure": {"cell": {"a": 7.116, "b": 7.151, "c": 10.088}, "sites": [["Y", "4a", 0, 0, 0], ["Y", "4c", 0.25, 0.25, 0.25], ["Cr", "4d", 0.25, 0.25, 0.75], ["Ru", "4b", 0, 0, 0.5], ["O", "4e", 0, 0.25, 0.1268], ["O", "4e", 0, 0.25, 0.4184], ["O", "4e", 0, 0.25, 0.836], ["O", "16j", 0.2033, 0.0417, 0.6252]], "relaxed_in": "r²SCAN+U (U = 1 eV on Cr)", "starting_structure": "a guess, made by putting other elements into another crystal's structure, and relaxing or resizing it with learned potentials"}, "ground_state": {"method": "r²SCAN+U", "program": "dft", "energy_above_hull_meV_per_atom": 0, "magnetic_order": "ferrimagnetic"}, "notes_on_the_results": {"notes": ["With 2% less and more volume (steps of 0.02 in ln V), and the shape and atoms relaxed, in the same magnetic order, the pressure changes by +4.05 and −3.71 GPa, which is a bulk modulus of 194 GPa. Each 1% of volume changes a by 0.35%, b by 0.32% and c by 0.32%.", "The integral of the spin density's size, which is 0.52 μB per atom, changes by −1.38% when squeezed and by +1.34% when stretched, so d ln m/d ln V is 0.68.", "The remaining notes are on the crystal's structure and ground state.", "The crystal comes out as a metal with its U, which suits insulators: a U favours moments, and an order of charges or orbitals that would open a gap can be missed.", "The ground state leaves out spin–orbit coupling, which is strong on Ru, and can change or remove the moments, and with them the order and any gap."]}, "run_times": {"this_property": ["r²SCAN+U relaxation in a fixed cell, 6 runs (22 atoms, 7×7×7 k-mesh, spin-polarised): from 36 s (2 steps) to 70 s (5 steps) on 16 vCPUs (AMD EPYC), summing to 5.2 min."]}}